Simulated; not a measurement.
{"material": "amorphous SiO₂/largely crystalline HfO₂ with an oxide layer of 50% Lu and 50% Mo", "family": "dipole layers between amorphous silica and largely crystalline hafnia", "design": {"dopant": "Lu", "codopant": "Mo", "share": 50}, "added_cations_1e14_per_cm2": {"Lu": 3.63, "Mo": 3.63}, "method": "Learned potentials made this structure. NEP89 quenched the two films, and PET-MAD relaxed them, and then, with every mass set to 25 u, melted the middle of the stack at 5000 K, held it at 3200 K for 4.5 ps, cooled it to 1400 K in 9 ps and then to 100 K, and relaxed it. r²SCAN at 500 eV (PAW, Γ point, dipole correction) then relaxed it for up to 12 steps, towards 0.12 eV/Å. Atoms tagged 0 stayed where the potentials put them, and those tagged 2 moved as one body. The undoped stacks' and crystalline oxides' values were calculated beforehand in the DFT code, with the same PAW files. A threshold shift is the vacuum step of a blank, which is the same stack with a layer of HfO₂, less this stack's.", "check_against_measurements": "This method missed its check: for six elements, differences between mean shifts were 0.32 V off, where 0.25 was allowed and predicting no change gives 0.44. That supports a large change's direction, and not its size. The other quantities are unchecked. No measured shift was compared for Lu. No measured shift was compared for Mo.", "limits": "There is no silicon channel, gate metal or fixed charge, and the layer was put at the interface by hand. The potentials have no explicit long-range electrostatics. PET-MAD's energies favour large dipoles more than r²SCAN's do, so it probably exaggerates differences between layers. The slab's free faces can set its gap. The melt's height is fixed by an assumed volume for each oxide, which the added thickness mostly repeats.", "note": "This is one small glass. Its step scatters from glass to glass by 0.6 to 1.2 V, depending on the layer, so only the mean of many is a prediction. A state's shares are as the DFT code divides it among the atoms, and another division would give other shares.", "zero_of_the_shifts": "The blank only adds HfO₂ to HfO₂, which should shift nothing, yet its vacuum step lies 0.26 ± 0.05 V from that of the stack with no layer, for an unknown cause. So the zero of these shifts is unsure by about that much, and those from the blank were mostly more negative than the measured ones. This layer's mean shift is negative from the blank and positive from the stack with no layer, so the calculation doesn't show which way it moves a threshold.", "threshold_shift_of_all_cells_V": {"mean": -0.122, "standard_error": 0.081, "cells": 127, "mean_from_the_stack_with_no_layer": 0.147}, "r2SCAN": {"vacuum_step_hafnia_less_silica_eV": -1.761, "slab_gap_eV": 2.127, "highest_filled_state_shares": {"O": 0.93, "Si": 0.03, "Hf": 0.01, "Mo": 0.0, "Lu": 0.03}, "lowest_empty_state_shares": {"O": 0.4, "Si": 0.0, "Hf": 0.02, "Mo": 0.57, "Lu": 0.01}, "threshold_shift_V": 0.466, "largest_force_left_eV_per_angstrom": 0.105, "dopants": {"Lu": {"effective_coordination_number": 5.24, "oxygen_bond_angstrom": 2.201, "share_of_its_oxygens_on_Si": 0.29, "share_of_its_oxygens_on_Hf": 0.43}, "Mo": {"effective_coordination_number": 4.24, "oxygen_bond_angstrom": 1.816, "share_of_its_oxygens_on_Si": 0.25, "share_of_its_oxygens_on_Hf": 0.35}}, "Si_O_Si_bridges": 43, "oxygens_on_one_Si": 10, "O_O_bonds": 0}, "structure_from_the_learned_potentials": {"cell_angstrom": [10.5, 10.5, 30.0], "elements": "O O Si O O O O Si O O O Si O O O Si O Si Si O O O O O O O Si O Si Si O O O Si O O Si O Si O Si O O O O Si O O Si O Si O O O O Si O O Si O O Si Si O O Si Si O Si Si O O O O Hf O O O O O O O O O Hf Hf O Hf Hf O O Hf O Hf O O O Hf O Hf Hf O O O O O O Hf Hf O O O Hf Hf O O Hf O Hf O O Hf O O O Hf O O O O Hf Hf O Hf O O O Hf O O O O Hf Hf Mo Lu O O Lu O O O O Mo O O O O Mo O Mo O O Lu O O O O O Lu", "tags": "10001001100001100100101100100110101011111001100111110011100001001111001122121112221222121112211211212121222122111212121122221221111222112111212111111111111111111111111111", "positions_angstrom": [[6.419, 9.022, 9.932], [10.329, 9.98, 5.529], [3.38, 1.358, 6.232], [6.757, 5.049, 8.426], [0.647, 9.417, 10.086], [6.169, 8.656, 5.728], [4.841, 9.188, 7.911], [4.371, 9.251, 12.099], [5.291, 5.274, 12.931], [3.032, 5.545, 5.303], [8.821, 7.913, 5.604], [7.364, 7.682, 6.272], [7.902, 3.769, 6.457], [8.344, 7.219, 10.221], [3.001, 2.071, 10.32], [0.332, 0.782, 6.347], [10.494, 8.426, 7.637], [4.173, 2.071, 9.223], [10.331, 9.633, 8.726], [9.469, 2.91, 8.453], [9.15, 4.638, 10.435], [4.723, 3.605, 9.053], [4.889, 5.833, 10.38], [5.301, 0.92, 9.49], [10.488, 4.592, 6.748], [1.016, 7.548, 5.338], [10.214, 3.65, 9.74], [3.54, 8.05, 5.966], [9.413, 3.357, 6.892], [4.395, 6.208, 11.894], [2.495, 2.788, 12.74], [0.295, 0.471, 7.95], [0.459, 2.682, 10.8], [10.304, 8.426, 6.007], [4.783, 7.69, 12.266], [1.853, 0.997, 5.911], [0.448, 9.855, 11.629], [10.174, 10.273, 14.545], [6.01, 0.483, 13.61], [7.939, 5.796, 12.376], [1.842, 2.068, 11.437], [9.912, 2.078, 6.025], [6.963, 6.157, 5.968], [6.562, 4.005, 11.035], [0.898, 4.64, 9.218], [3.625, 4.202, 6.07], [1.872, 6.428, 7.469], [0.904, 8.674, 12.629], [7.765, 8.427, 9.323], [3.946, 9.435, 10.511], [5.785, 4.63, 9.706], [1.476, 0.582, 11.94], [3.558, 1.579, 7.839], [3.666, 2.724, 5.38], [7.081, 3.933, 13.962], [5.1, 9.79, 9.414], [3.133, 9.072, 16.601], [4.324, 0.111, 5.765], [2.386, 6.914, 5.985], [5.187, 4.408, 6.437], [7.48, 7.823, 7.871], [9.254, 0.619, 13.539], [4.714, 9.126, 6.309], [2.556, 3.998, 7.293], [9.5, 10.493, 12.022], [8.994, 6.084, 11.159], [6.776, 4.684, 12.52], [5.762, 10.06, 12.321], [6.7, 4.818, 6.814], [1.29, 4.928, 7.705], [9.666, 2.203, 13.814], [8.777, 9.676, 9.155], [6.396, 5.739, 24.632], [1.145, 8.493, 22.872], [8.573, 3.133, 15.123], [1.137, 5.765, 22.68], [8.434, 4.75, 18.991], [7.612, 0.773, 13.649], [9.908, 1.905, 20.932], [4.649, 8.495, 22.86], [4.648, 0.52, 22.675], [6.396, 0.489, 24.628], [7.789, 1.838, 16.222], [2.893, 5.74, 24.626], [9.898, 9.613, 23.169], [8.144, 1.776, 24.265], [2.847, 4.647, 21.006], [8.144, 7.025, 24.262], [1.158, 0.792, 20.535], [5.083, 1.94, 18.642], [4.645, 4.583, 19.076], [4.645, 1.778, 24.258], [4.644, 3.243, 22.869], [4.767, 0.84, 20.532], [6.458, 4.618, 20.923], [9.895, 8.178, 24.697], [3.016, 7.158, 20.725], [8.173, 0.769, 20.552], [6.393, 8.18, 24.684], [4.603, 5.885, 20.587], [4.645, 7.03, 24.253], [9.945, 9.862, 20.934], [6.393, 2.93, 24.693], [6.441, 1.935, 20.787], [1.141, 3.24, 22.869], [9.892, 5.736, 24.632], [8.151, 8.49, 22.872], [10.029, 8.628, 19.198], [9.89, 4.36, 23.162], [9.892, 2.928, 24.69], [6.206, 7.221, 20.802], [9.888, 4.653, 21.055], [8.023, 6.012, 20.561], [2.892, 4.361, 23.162], [6.1, 9.055, 17.173], [2.899, 8.179, 24.683], [2.804, 8.685, 19.42], [9.899, 0.487, 24.641], [9.95, 3.311, 19.462], [9.453, 7.242, 17.518], [2.893, 2.929, 24.689], [2.898, 9.612, 23.158], [8.151, 0.514, 22.684], [4.646, 5.765, 22.676], [7.329, 6.377, 15.862], [1.144, 1.776, 24.261], [2.9, 0.488, 24.626], [5.053, 1.853, 13.326], [4.621, 9.768, 19.197], [6.467, 9.905, 20.992], [6.452, 3.43, 19.12], [6.395, 4.361, 23.163], [8.142, 3.236, 22.869], [1.142, 7.027, 24.261], [3.013, 1.843, 20.603], [1.016, 2.118, 18.958], [8.143, 5.764, 22.68], [1.136, 5.983, 20.519], [4.93, 2.603, 15.768], [2.785, 9.853, 21.039], [1.141, 0.518, 22.68], [1.222, 7.429, 19.038], [6.402, 9.612, 23.158], [6.401, 8.651, 19.338], [4.594, 8.127, 16.788], [5.485, 4.715, 15.5], [6.648, 4.347, 17.249], [8.164, 9.669, 19.064], [5.972, 1.01, 16.721], [1.757, 7.439, 14.538], [2.549, 1.331, 15.117], [5.53, 10.397, 15.023], [10.419, 6.611, 11.655], [8.299, 5.905, 17.209], [4.674, 6.829, 15.642], [1.06, 4.659, 19.051], [8.222, 2.19, 19.028], [0.511, 5.288, 13.778], [1.249, 6.621, 13.057], [2.793, 6.0, 12.174], [3.565, 2.502, 14.32], [7.309, 6.873, 18.709], [4.367, 7.354, 18.435], [2.84, 3.37, 19.161], [1.158, 9.905, 18.986], [9.305, 4.545, 16.445], [3.381, 4.195, 14.809], [3.345, 9.676, 13.216], [9.708, 7.167, 20.529], [1.721, 9.674, 14.49]]}, "structure_after_r2SCAN": {"cell_angstrom": [10.5, 10.5, 30.0], "elements": "O O Si O O O O Si O O O Si O O O Si O Si Si O O O O O O O Si O Si Si O O O Si O O Si O Si O Si O O O O Si O O Si O Si O O O O Si O O Si O O Si Si O O Si Si O Si Si O O O O Hf O O O O O O O O O Hf Hf O Hf Hf O O Hf O Hf O O O Hf O Hf Hf O O O O O O Hf Hf O O O Hf Hf O O Hf O Hf O O Hf O O O Hf O O O O Hf Hf O Hf O O O Hf O O O O Hf Hf Mo Lu O O Lu O O O O Mo O O O O Mo O Mo O O Lu O O O O O Lu", "tags": "10001001100001100100101100100110101011111001100111110011100001001111001122121112221222121112211211212121222122111212121122221221111222112111212111111111111111111111111111", "positions_angstrom": [[6.429, 9.008, 9.924], [10.329, 9.98, 5.529], [3.38, 1.358, 6.232], [6.757, 5.049, 8.426], [0.689, 9.42, 10.06], [6.169, 8.656, 5.728], [4.841, 9.188, 7.911], [4.431, 9.26, 12.073], [5.316, 5.299, 12.873], [3.032, 5.545, 5.303], [8.821, 7.913, 5.604], [7.364, 7.682, 6.272], [7.902, 3.769, 6.457], [8.424, 7.238, 10.165], [3.017, 2.04, 10.299], [0.332, 0.782, 6.347], [10.494, 8.426, 7.637], [4.193, 2.064, 9.211], [10.331, 9.633, 8.726], [9.469, 2.91, 8.453], [9.181, 4.639, 10.453], [4.723, 3.605, 9.053], [4.882, 5.847, 10.344], [5.328, 0.919, 9.467], [10.488, 4.592, 6.748], [1.016, 7.548, 5.338], [10.22, 3.641, 9.731], [3.54, 8.05, 5.966], [9.413, 3.357, 6.892], [4.424, 6.266, 11.854], [2.486, 2.875, 12.655], [0.295, 0.471, 7.95], [0.459, 2.631, 10.754], [10.304, 8.426, 6.007], [4.928, 7.718, 12.198], [1.853, 0.997, 5.911], [0.498, 9.865, 11.596], [10.153, 10.355, 14.482], [6.051, 0.647, 13.445], [7.922, 5.871, 12.302], [1.85, 2.07, 11.399], [9.912, 2.078, 6.025], [6.963, 6.157, 5.968], [6.577, 4.015, 10.981], [0.906, 4.633, 9.219], [3.625, 4.202, 6.07], [1.872, 6.428, 7.469], [0.941, 8.69, 12.597], [7.781, 8.438, 9.309], [3.955, 9.442, 10.5], [5.776, 4.642, 9.68], [1.538, 0.582, 11.956], [3.558, 1.579, 7.839], [3.666, 2.724, 5.38], [7.139, 3.965, 13.84], [5.115, 9.788, 9.406], [3.04, 9.221, 16.437], [4.324, 0.111, 5.765], [2.386, 6.914, 5.985], [5.187, 4.408, 6.437], [7.48, 7.823, 7.871], [9.287, 0.699, 13.426], [4.714, 9.126, 6.309], [2.556, 3.998, 7.293], [9.549, 10.513, 11.944], [9.029, 6.108, 11.129], [6.803, 4.721, 12.432], [5.784, 10.139, 12.232], [6.7, 4.818, 6.814], [1.29, 4.928, 7.705], [9.782, 2.267, 13.638], [8.781, 9.697, 9.153], [6.291, 5.952, 24.325], [1.041, 8.706, 22.565], [8.71, 3.26, 14.919], [1.033, 5.978, 22.373], [8.334, 4.942, 18.754], [7.654, 0.947, 13.457], [9.806, 2.113, 20.627], [4.545, 8.708, 22.553], [4.544, 0.733, 22.368], [6.292, 0.702, 24.321], [7.921, 1.996, 16.03], [2.789, 5.954, 24.319], [9.794, 9.826, 22.862], [8.04, 1.989, 23.958], [2.743, 4.86, 20.709], [8.04, 7.238, 23.955], [1.048, 0.984, 20.218], [5.04, 2.111, 18.38], [4.546, 4.766, 18.801], [4.541, 1.991, 23.952], [4.54, 3.457, 22.562], [4.675, 1.036, 20.222], [6.353, 4.835, 20.644], [9.791, 8.391, 24.39], [2.905, 7.371, 20.395], [8.072, 0.969, 20.257], [6.289, 8.393, 24.377], [4.49, 6.113, 20.283], [4.541, 7.243, 23.946], [9.842, 10.071, 20.622], [6.289, 3.143, 24.386], [6.338, 2.147, 20.545], [1.037, 3.454, 22.562], [9.788, 5.949, 24.325], [8.047, 8.703, 22.564], [9.918, 8.824, 18.86], [9.786, 4.573, 22.855], [9.788, 3.141, 24.382], [6.105, 7.429, 20.534], [9.803, 4.86, 20.76], [7.93, 6.234, 20.278], [2.788, 4.574, 22.855], [6.054, 9.15, 16.904], [2.794, 8.393, 24.376], [2.69, 8.9, 19.071], [9.794, 0.701, 24.334], [9.845, 3.514, 19.162], [9.351, 7.425, 17.233], [2.789, 3.142, 24.382], [2.794, 9.826, 22.851], [8.047, 0.727, 22.377], [4.542, 5.978, 22.369], [7.333, 6.455, 15.519], [1.039, 1.99, 23.954], [2.796, 0.702, 24.319], [5.044, 1.961, 13.134], [4.537, 9.952, 18.888], [6.363, 10.115, 20.693], [6.355, 3.642, 18.9], [6.291, 4.574, 22.856], [8.038, 3.45, 22.562], [1.038, 7.24, 23.954], [2.915, 2.029, 20.294], [0.908, 2.318, 18.655], [8.039, 5.977, 22.373], [1.025, 6.204, 20.214], [5.03, 2.729, 15.559], [2.661, 10.043, 20.709], [1.037, 0.731, 22.373], [1.114, 7.637, 18.724], [6.298, 9.826, 22.851], [6.307, 8.83, 19.057], [4.528, 8.268, 16.55], [5.493, 4.856, 15.267], [6.595, 4.592, 17.053], [8.046, 9.888, 18.754], [6.089, 1.182, 16.55], [1.672, 7.482, 14.571], [2.596, 1.406, 14.993], [5.613, 10.581, 14.876], [10.434, 6.627, 11.682], [8.224, 6.052, 16.945], [4.627, 6.965, 15.415], [0.951, 4.872, 18.764], [8.097, 2.382, 18.746], [0.568, 5.264, 13.761], [1.256, 6.647, 13.076], [2.832, 6.113, 12.179], [3.587, 2.598, 14.194], [7.231, 7.066, 18.437], [4.323, 7.501, 18.192], [2.724, 3.584, 18.891], [1.036, 10.112, 18.655], [9.304, 4.681, 16.309], [3.366, 4.28, 14.713], [3.418, 9.589, 13.232], [9.612, 7.384, 20.222], [1.728, 9.749, 14.426]]}, "run_times": ["melt and quench of 2 cells with the learned potential PET-MAD, 64 runs (170 atoms): 2,502 to 6,261 s each on 4 vCPUs (AMD EPYC, Intel Xeon).", "r²SCAN relaxation, 128 runs (170 atoms): 121 to 1,230 s each on 16 vCPUs (AMD EPYC, Intel Xeon).", "HSE06 single point, 4 runs (170 atoms): 420 to 879 s each on 16 vCPUs (AMD EPYC)."]}